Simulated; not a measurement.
{"material": "amorphous Ta₈₄Ba₁₆ oxide", "family": "optical oxide films and glasses", "design": {"base": "Ta", "second": "Ba", "second_percent": 16, "third": null, "third_percent": 0, "fourth": null, "fourth_percent": 0}, "nominal_atomic_percent": {"Ba": 4.91, "O": 69.33, "Ta": 25.77}, "method": "One cell of this glass, which learned potentials quenched from the melt and DFT then relaxed. One cell's values scatter about the glass's. Springs kept the hot anions from pairing. So fast a quench leaves more disorder than a real glass has, and the composition may really crystallise or unmix. VASP then calculated the cells in r²SCAN+rVV10 at one k-point, without spin. A cell counts as relaxed if no force is over 0.15 eV/Å. A learned potential proposes how the ions follow a strain or a field, and directions in which it slides are pinned. That can leave one cell's modulus a fifth too high. The moduli are Voigt's averages, an upper bound. Neighbours are counted within 1.32 times the cation's usual distance to its three nearest anions, and their means are over the cations. The mean bond length averages each kind of bond's median. The formation energy is from the elements' crystals and molecules, whose runs had their own cutoff and k-meshes, with no correction. The electrons' responses are plain r²SCAN's. The spectrum is of independent electrons on a finer mesh, with the empty bands raised by HSE06's shift. Tauc's line is fitted where α is 30,000 to 200,000 per cm, and no gap is given where it ends well below the cells' lowest transitions. The index is at 633 nm, from ε∞ in a finite field, with that spectrum's dispersion.", "check_against_measurements": {"summary": "Against measurements on dense films and bulk glasses of oxides and oxynitrides, this method's mean error, and its root-mean-square error in a change, were: density 1% low and 5% (45 cases); Young's modulus 18% low and 21% (29 cases); index 1% high and 3% (34 cases); dielectric constant κ 3% low and 37% (76 cases); Tauc gap 13% low and 23% (31 cases, and 1 with no value). Over amorphous materials of all sorts, they were 1% high and 2% for 50 bond lengths, and 1% high and 13% for 53 coordination numbers. No formation energy or thermal conductivity was compared.", "properties": {"density": {"bar": "met", "least_change_taken_as_resolved": "12%"}, "Young's modulus": {"bar": "missed, with an error in a change of 21% (23% among films), against a bar of 11% and 64% for predicting no change", "least_change_taken_as_resolved": "26%"}, "refractive index": {"bar": "missed, with an error in a change of 4.1% among films, against a bar of 3.5% and 19% for predicting no change", "least_change_taken_as_resolved": "7%"}, "dielectric constant κ": {"bar": "missed, with an error in a change of 37% (45% among films), against a bar of 15% and 90% for predicting no change", "least_change_taken_as_resolved": "57%"}, "Tauc gap": {"bar": "missed, with an error in a change of 23%, against a bar of 9% and 39% for predicting no change", "least_change_taken_as_resolved": "26%"}, "mean bond length": {"bar": "missed, with an error in a change of 2.7% among films, against a bar of 2% and 22% for predicting no change", "least_change_taken_as_resolved": "4%"}, "mean coordination number": {"bar": "missed, with an error in a change of 13% (15% among films), against a bar of 10% and 69% for predicting no change", "least_change_taken_as_resolved": "17%"}}}, "atoms_in_the_cell": {"Ba": 5, "O": 70, "Ta": 26}, "density_g_per_cm3": 6.948, "youngs_modulus_gpa": 54.312, "mean_coordination": 5.774, "mean_bond_length_angstrom": 2.119, "formation_energy_ev_per_atom": -3.086, "static_dielectric_constant": 15.39, "refractive_index": 1.979, "tauc_gap_ev": 4.857, "bulk_modulus_gpa": 46.122, "shear_modulus_gpa": 20.829, "electronic_dielectric_constant": 3.773, "hse06_gap_between_levels_at_gamma_ev": 4.859, "failures": [], "structure_from_the_learned_potential": {"cubic_cell_side_angstrom": 11.68, "positions_angstrom": {"Ba": [[6.974, 10.71, 3.441], [9.235, 10.577, 11.191], [3.41, 3.457, 5.702], [0.941, 9.346, 5.267], [2.014, 3.238, 10.207]], "O": [[7.515, 4.957, 2.616], [8.27, 7.608, 3.31], [11.134, 7.388, 3.212], [9.315, 6.494, 9.902], [1.302, 1.811, 5.682], [3.725, 2.363, 3.346], [5.796, 7.749, 7.087], [3.39, 4.986, 11.601], [3.109, 9.512, 3.023], [2.387, 5.322, 8.73], [5.187, 5.933, 9.607], [10.158, 5.797, 1.232], [10.279, 8.431, 5.656], [2.978, 10.614, 6.536], [0.138, 3.331, 8.189], [4.277, 5.673, 6.694], [1.815, 1.095, 8.264], [9.237, 10.304, 2.339], [7.883, 6.943, 0.675], [0.28, 1.558, 3.25], [10.572, 0.628, 1.217], [0.335, 10.19, 2.661], [5.076, 10.494, 7.877], [1.051, 10.362, 11.599], [10.672, 0.325, 7.319], [3.433, 7.689, 10.965], [10.587, 2.62, 5.956], [10.133, 9.179, 9.055], [5.626, 6.521, 4.226], [1.534, 3.735, 3.293], [0.85, 4.409, 5.775], [10.206, 3.641, 3.375], [4.506, 1.582, 7.713], [0.6, 2.614, 0.686], [8.299, 10.575, 5.665], [10.951, 11.226, 4.816], [8.01, 6.666, 5.722], [3.303, 8.011, 5.364], [7.287, 4.689, 11.005], [3.379, 6.797, 2.689], [5.791, 8.408, 2.473], [11.324, 6.43, 8.019], [6.513, 10.01, 11.352], [10.376, 5.585, 5.426], [5.268, 6.289, 0.922], [1.234, 5.817, 0.997], [8.127, 3.595, 4.956], [4.262, 0.395, 9.91], [9.105, 0.992, 3.868], [3.351, 8.144, 8.001], [5.587, 3.583, 0.991], [3.589, 10.204, 0.23], [10.004, 1.346, 10.457], [7.071, 2.739, 8.502], [10.817, 7.972, 11.548], [6.436, 4.479, 6.624], [10.133, 4.062, 11.018], [8.09, 1.494, 6.527], [5.331, 0.318, 1.528], [2.56, 10.339, 9.238], [9.338, 4.352, 7.606], [3.303, 2.318, 0.838], [8.777, 2.68, 1.305], [1.686, 8.22, 1.049], [1.033, 8.04, 9.738], [4.76, 3.322, 10.097], [6.475, 0.988, 10.74], [2.258, 0.352, 2.139], [5.281, 9.455, 4.967], [6.594, 2.207, 3.098]], "Ta": [[9.66, 7.142, 4.641], [4.984, 2.16, 1.997], [11.133, 4.852, 7.049], [1.854, 2.251, 2.105], [5.386, 4.924, 11.248], [9.383, 0.282, 5.766], [6.927, 6.846, 2.242], [6.237, 6.276, 5.99], [4.248, 8.17, 3.733], [2.215, 9.191, 10.622], [8.946, 5.488, 11.384], [8.239, 3.281, 3.09], [0.286, 1.676, 7.227], [10.857, 7.657, 9.54], [3.043, 6.611, 0.829], [0.007, 3.112, 4.382], [3.801, 6.348, 8.359], [4.47, 9.164, 6.694], [5.228, 11.217, 11.457], [11.528, 7.05, 1.391], [10.474, 11.495, 2.926], [3.429, 11.637, 8.095], [5.634, 1.916, 9.32], [7.973, 3.34, 6.844], [10.331, 2.314, 0.229], [1.922, 10.28, 1.681]]}}, "structure_relaxed_by_dft": {"cubic_cell_side_angstrom": 11.588, "positions_angstrom": {"Ba": [[6.895, 10.627, 3.35], [8.992, 10.762, 10.917], [3.373, 3.545, 5.726], [0.954, 9.279, 5.162], [2.099, 3.13, 10.141]], "O": [[7.424, 4.975, 2.589], [8.216, 7.617, 3.359], [11.147, 7.347, 3.252], [9.057, 6.494, 9.602], [1.122, 1.751, 5.67], [3.667, 2.327, 3.358], [5.847, 7.803, 7.08], [3.467, 4.896, 11.512], [3.001, 9.374, 2.999], [2.382, 5.266, 8.749], [5.288, 5.871, 9.567], [10.067, 5.639, 1.493], [10.247, 8.326, 5.71], [2.963, 10.573, 6.472], [0.102, 3.353, 8.193], [4.301, 5.728, 6.83], [1.726, 1.124, 8.223], [9.13, 10.246, 2.148], [7.923, 7.087, 0.721], [0.332, 1.495, 3.234], [10.455, 0.75, 1.16], [0.301, 10.111, 2.578], [5.037, 10.492, 7.875], [0.973, 10.191, 11.451], [10.451, 0.303, 7.298], [3.364, 7.477, 10.703], [10.382, 2.695, 6.011], [9.958, 9.206, 9.031], [5.602, 6.515, 4.286], [1.481, 3.719, 3.33], [0.86, 4.323, 5.776], [10.104, 3.456, 3.302], [4.431, 1.647, 7.643], [0.631, 2.679, 0.708], [8.153, 10.367, 5.621], [10.797, 11.08, 4.732], [7.997, 6.582, 5.758], [3.283, 7.933, 5.399], [7.408, 4.794, 11.077], [3.396, 6.7, 2.683], [5.72, 8.369, 2.478], [11.209, 6.468, 7.818], [6.411, 9.792, 11.243], [10.331, 5.455, 5.275], [5.288, 6.278, 0.909], [1.317, 5.624, 1.146], [8.058, 3.607, 4.844], [4.174, 0.446, 9.86], [8.985, 0.928, 3.798], [3.347, 8.164, 8.027], [5.623, 3.531, 1.042], [3.529, 10.019, 0.17], [10.092, 1.548, 10.249], [7.139, 2.642, 8.42], [10.619, 7.385, 11.369], [6.371, 4.384, 6.569], [10.207, 4.259, 10.946], [7.93, 1.438, 6.352], [5.293, 0.281, 1.453], [2.441, 10.308, 9.138], [9.213, 4.417, 7.563], [3.313, 2.298, 0.839], [8.657, 2.713, 1.17], [1.67, 8.058, 0.94], [0.904, 7.944, 9.627], [4.912, 3.256, 10.061], [6.529, 0.773, 10.518], [2.246, 0.325, 2.003], [5.195, 9.443, 4.92], [6.56, 2.112, 3.08]], "Ta": [[9.604, 7.08, 4.644], [4.936, 2.109, 1.995], [11.01, 4.807, 6.996], [1.85, 2.241, 2.132], [5.506, 4.851, 11.187], [9.232, 0.175, 5.696], [6.901, 6.849, 2.234], [6.208, 6.241, 6.046], [4.203, 8.093, 3.752], [2.152, 9.043, 10.45], [9.043, 5.726, 11.319], [8.147, 3.259, 2.981], [0.149, 1.672, 7.261], [10.628, 7.595, 9.325], [3.082, 6.499, 0.811], [11.58, 3.05, 4.401], [3.775, 6.373, 8.513], [4.471, 9.128, 6.689], [5.168, 11.049, 11.319], [11.493, 6.825, 1.468], [10.364, 11.412, 2.811], [3.345, 0.003, 8.035], [5.668, 1.843, 9.182], [7.956, 3.3, 6.713], [10.294, 2.466, 0.178], [1.891, 10.156, 1.597]]}}, "run_times": ["melt and quench on the learned potential PET-MAD-S 1.6 (with VASP's single points, to correct its pressure), 6 runs (101 atoms): 9,296 to 19,247 s each on 4 vCPUs (AMD EPYC).", "r²SCAN+rVV10 relaxation in VASP, 6 runs (101 atoms): 757 to 4,687 s each on 16 vCPUs (AMD EPYC, Intel Xeon).", "r²SCAN response to a field in VASP, 4 runs (101 atoms): 1,604 to 4,337 s each on 16 vCPUs (AMD EPYC).", "r²SCAN+rVV10 force constants in VASP, 4 runs (101 atoms): 538 to 1,718 s each on 16 vCPUs (AMD EPYC, Intel Xeon).", "r²SCAN+rVV10 elastic constants in VASP, 6 runs (101 atoms): 1,286 to 2,256 s each on 16 vCPUs (AMD EPYC, Intel Xeon).", "HSE06 levels in VASP, 4 runs (101 atoms): 260 to 504 s each on 16 vCPUs (AMD EPYC, Intel Xeon).", "r²SCAN optical spectrum in VASP, 4 runs (101 atoms): 824 to 1,520 s each on 16 vCPUs (AMD EPYC, Intel Xeon).", "r²SCAN response to a field in VASP (again, by damped steps, as the Born charges had missed their sum rule) (101 atoms): 3,526 s on 16 vCPUs (AMD EPYC)."]}